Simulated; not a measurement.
{"formula": "Ba2Re6S11", "space_group": "R-3c", "property": "surface energy and band edges", "of": {"face": "(0 1 -1 2)", "termination": "half a plane of S, with BaS at 0.87 Å beneath it as cut"}, "method": {"name": "r²SCAN on a slab, with HSE06 for the band edges that are marked so", "program": "dft", "known_error": "In our tests on ten faces, ionisation energies were on average 0.4 eV off in HSE06 and 0.8 in r²SCAN, and up to 1.1 and 1.7 too low (MgO), and seven faces' affinities 0.3 and 0.4 eV off on average, and up to 0.9 and 1.2; the surface energy is untested."}, "notes": ["The band edges are the crystal's own, and leave out the face's states in the gap.", "The cut leaves half of one plane on each side, and a face that ends in a whole plane can have very different values.", "The cut breaks 12.7 Ba–S (3.17 to 3.53 Å) and 1.8 Re–S (2.50 Å) bonds per nm², for the two new faces together.", "The slab is bare and stoichiometric. A learned potential (PET-OMat) chose its cut and starting positions, from which r²SCAN relaxed it, with its middle held. A reconstruction may have been missed.", "The remaining notes are on the crystal's structure and ground state.", "The gap in r²SCAN is typically 20 to 30% too narrow, by our tests.", "With spin–orbit coupling a gap in r²SCAN is usually too narrow, so it needn't be nearer the real one than the gap without."], "caution": "Some of these results are doubtful; see the notes after them.", "values": {"surface_energy_J_per_m2": 0.51, "ionisation_energy_eV": 4.51, "electron_affinity_eV": 2.94, "ionisation_energy_hse06_eV": 4.83, "electron_affinity_hse06_eV": 2.77, "gap_at_face_eV": 0.45, "filled_surface_states_above_valence_top_eV": 0.13, "empty_surface_states_below_conduction_bottom_eV": 0.98, "tensile_surface_stress_averaged_over_directions_N_per_m": -0.1, "outer_atoms_move_out_from_slab_middle_A": {"S": 0.01}}, "structure": {"cell": {"a": 9.247, "c": 32.119}, "sites": [["Ba", "12c", 0, 0, 0.1884], ["Re", "36f", 0.0216, 0.1721, 0.4664], ["S", "12c", 0, 0, 0.0908], ["S", "18e", 0.7315, 0, 0.25], ["S", "36f", 0.0133, 0.3872, 0.1968]], "relaxed_in": "r²SCAN", "starting_structure": "a measured one from the Crystallography Open Database", "slab": {"atoms": 114, "thickness_A": 21.5, "surface_cell": {"a": 9.25, "b": 11.96, "gamma": 90.0}}}, "ground_state": {"method": "r²SCAN", "program": "dft", "energy_above_hull_meV_per_atom": 0, "magnetic_order": "none"}, "notes_on_the_results": {"notes": ["The values leave out spin–orbit coupling, which takes the crystal's gap from 1.57 to 1.47 eV, and can move both band edges.", "Another cut of this face, which the learned potential puts about as low or lower, wasn't calculated to the end or failed a check.", "The remaining notes are on the crystal's structure and ground state.", "The ground state's band edges weren't searched for again with spin–orbit coupling, so its gap with that may be too wide."]}, "run_times": {"this_property": ["The learned potential PET-OMat, first guess at the structure, which DFT may not use (38 atoms): 9 s on 4 vCPUs (Intel Xeon).", "The learned potential PET-OMat, screening and relaxations of candidate slabs, 5 runs: from 1.9 min (at most 128 atoms, 1 face) to 8.8 min (at most 128 atoms, 11 faces) on 16 vCPUs, summing to 22 min.", "r²SCAN relaxation in a fixed cell, 4 runs (cell with vacuum, 5 steps): from 44 s (76 atoms, 4 k-points) to 89 s (114 atoms, 6 k-points) on 16 vCPUs (AMD EPYC), summing to 3.9 min.", "r²SCAN single point, 19 runs: from 20 s (38 atoms, 60 k-points) to 5.0 min (114 atoms, 30 k-points, cell with vacuum) on 16 vCPUs, summing to 29 min.", "r²SCAN single point, 4 runs (38 atoms): from 38 s (3×3×3 k-mesh) to 63 s (30 k-points) on 4 vCPUs (Intel Xeon), summing to 3.5 min.", "r²SCAN single point with band energies, 2 runs (114 atoms, cell with vacuum): 2.8 min (12 k-points, bands at 14 k-points) and 2.9 min (8 k-points, bands at 12 k-points) on 16 vCPUs (AMD EPYC).", "r²SCAN single point with band energies (38 atoms, 16 k-points, bands at 1 k-point): 21 s on 4 vCPUs (Intel Xeon).", "HSE06 single point with band energies (38 atoms, 16 k-points, bands at 3 k-points): 67 s on 32 vCPUs (Intel Xeon).", "HSE06 single point, 2 runs (76 atoms, 4 k-points, cell with vacuum): 3.0 to 7.2 min each on 16 vCPUs.", "Together these used 20 vCPU-hours.", "These runs were for 6 cuts of its faces together."]}}